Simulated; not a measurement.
{"formula": "Sr4Ag3Ge", "space_group": "Pmm2", "property": "magnetic ground state among collinear orders", "method": {"name": "r²SCAN", "program": "dft", "known_error": "On metals with no moment on V to Ni or in an f shell in our tests, it told rightly whether a magnet has a net moment or is an antiferromagnet in 4 of 7, gave moments to 7 of 18 that have no magnetic order, and made weak magnets' moments several times too large. Its competing phases and elements may have used any of our builds. Put on one zero, their energies agreed within 0.13 meV per atom in nine of ten, but about one magnetic run in fifty ended in another state."}, "notes": ["This is the lowest state found from two collinear starts."], "caution": "Some of these results are doubtful; see the notes after them.", "values": {"magnetic_order": "ferromagnetic", "kind_of_order_is_decided_in_this_method": false, "net_moment_μB_per_formula_unit": 0.31, "magnetisation_T": 0.014, "spin_polarisation_at_fermi_level_percent": -12}, "structure": {"cell": {"a": 4.61, "b": 4.684, "c": 11.564}, "sites": [["Sr", "1a", 0, 0, 0], ["Sr", "1b", 0, 0.5, 0.2676], ["Sr", "1c", 0.5, 0, 0.4928], ["Sr", "1d", 0.5, 0.5, 0.7858], ["Ag", "1a", 0, 0, 0.7047], ["Ag", "1b", 0, 0.5, 0.569], ["Ag", "1c", 0.5, 0, 0.1939], ["Ge", "1d", 0.5, 0.5, 0.0705]], "relaxed_in": "r²SCAN", "starting_structure": "a calculated one from the Alexandria database"}, "ground_state": {"method": "r²SCAN", "program": "dft", "energy_above_hull_meV_per_atom": 59}, "notes_on_the_results": {"notes": ["The polarisation is averaged over about 0.1 eV, and is negative since it favours the minority spin.", "The magnetic order is undecided, since no order with opposed spins was tried. The values are for parallel spins. The moment lies between the atoms. DFT often gives a metal weak moments that the real one lacks, so this one's may not be real."]}}